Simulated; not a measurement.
{"property": "XPS core-level shifts at a defect", "host": "monoclinic ZrO₂", "formula": "ZrO2", "space_group": "P2_1/c", "defect": "an interstitial O next to an interstitial O", "symbol": "O_i–O_i(-2)", "charge": -2, "series": ["Core-level shifts of the host's atoms around native defects in monoclinic ZrO₂"], "method": "Every value is calculated by DFT, and not measured, in the plane-wave PAW program VASP 6.6.1. The cell has 144 sites, on a lattice from r²SCAN in our DFT code, with one mean-value k-point, a cutoff of 410 eV and the PAW files O and Zr_sv. The start is the lowest state of this charge in an earlier search of many sites, shapes and spins, in r²SCAN and HSE06. Its relaxation is in the meta-GGA r²SCAN, as a closed shell. That state's bonds, charges and core levels are used to choose at most three atoms, within 5.5 Å of the defect. On that structure, r²SCAN, the screened hybrid HSE06 and the GGA PBEsol give each one's binding energy as the difference of two total energies (ΔSCF), without and with a whole core hole. Its electron leaves the cell, the valence electrons relax, and the atoms and the other core electrons are held. The hole has no spin, and there is no spin–orbit coupling. Such an energy holds a constant of the PAW file, so only its shift is given, from a reference in the same supercell. Our own code aligns each cell with the perfect one by its far atoms' core levels, and takes out the potential of a charged defect's images, as Kumagai and Oba's point charges (Phys. Rev. B 89, 195205) in the crystal's calculated static permittivity. Bader charges are from critic2, with the smooth valence density summed in the whole density's basins, so they can differ from all-electron ones. The warm-ups start from neutral atoms' density, which in a charged cell draws a harmless warning from VASP's mixer (BRMIX).", "definitions": "A positive shift is to a higher binding energy. It's that between two peaks of one sample, with one Fermi level, in the limit of few defects. A defect that moves the Fermi level also moves all the peaks together, which isn't counted. A charged defect's own potential is counted, with no screening by free carriers or by a nearby defect of the other sign. The initial-state part is from the Kohn–Sham core level in the ground state, and the screening part is the rest, which is negative where the electrons screen the hole better than at the reference. The final state is the one that an SCF with a closed shell reached, and there are no satellites, widths or intensities. Few atoms lie beside a dilute defect, so a shift doesn't show that its peak could be seen. A small v is a vacancy.", "lab_check": "This method missed its lab check, whose mark was a mean miss of 25%. On 36 shifts of a host's atom with one or two known bonds changed, r²SCAN's mean miss was 0.63 eV, or 56% of the measured shifts' mean size (59% in HSE06 and 52% in PBEsol). Of the 34 that were measured at 0.3 eV or more, it gave 33 the right sign and 1 almost no shift, but it gave the smaller shift of Si–H in silicon the wrong sign. All are lines of O, C, Si, Ge or As, so no metal's line was checked, and none was measured at a lone defect in a bulk crystal. They are of the same bond at a surface, at an interface or in a film, where its strain, screening and charge differ. Our shift was too large in 13 of the 14 where our defect was charged (mostly O–H), and too small in 15 of the 22 where it was neutral. On 6 shifts between two forms of a guest, mostly in heavily doped or implanted samples, r²SCAN's mean miss was 2.55 eV (89%), with every sign right. Most of that miss is from two shifts in SiO₂ between forms of opposite charge, which it made about 2.5 times too large.", "known_error": "In our tests in r²SCAN, a cell about twice as large moved 35 shifts at 16 charged defects by a mean 0.02 eV (1.5% of their mean size) and at most 0.08, and 12 shifts at 6 neutral ones by a mean 0.04 eV (6%) and at most 0.15, at a deep defect in silicon. A cutoff of 600 eV with harder PAW files for the light elements moved 20 shifts by a mean 0.01 eV (0.7%). Like atoms' core levels in the perfect cells differ by up to 0.04 eV, and mostly by under 0.01, so a shift of under 0.1 eV means little. Searching 61 defects again, with three times the random moves, found a lower state at 7 of their 183 stable charges (4%).", "lines": [{"line": "O 1s", "atom": "O1", "which": "part of the defect itself, on no site of O's own or sharing one", "neighbours_in_r²SCAN": "1 O at 1.44 Å and 4 Zr at 2.09 to 2.74 Å", "Bader_charge_in_r²SCAN_e": -0.68, "against": "the mean line of O's sites in the perfect crystal", "shift_eV": {"r²SCAN": 1.25, "HSE06": 1.28, "PBEsol": 1.24}, "agreement_between_methods": "The three methods agree on the sign. They span 0.04 eV, or 3% of their mean size.", "parts_in_r²SCAN_eV": {"initial_state": 1.19, "screening": 0.06}, "alignment_and_images_included_in_r²SCAN_eV": -0.2, "reference_sites_in_r²SCAN": [{"share": 0.5, "neighbours": "4 Zr at 2.15 to 2.27 Å", "Bader_charge_e": -1.36, "shift_from_the_mean_eV": 0.22}, {"share": 0.5, "neighbours": "3 Zr at 2.05 to 2.16 Å", "Bader_charge_e": -1.3, "shift_from_the_mean_eV": -0.22}]}, {"line": "Zr 3d", "atom": "Zr3", "which": "the Zr whose bonds the defect changes most, or one of several such, which is on or near a site of its own, 2.1 Å from the nearest part of the defect", "neighbours_in_r²SCAN": "9 O at 2.08 to 2.74 Å", "Bader_charge_in_r²SCAN_e": 2.64, "against": "the line of Zr in the perfect crystal", "shift_eV": {"r²SCAN": -0.58, "HSE06": -0.6, "PBEsol": -0.57}, "agreement_between_methods": "The three methods agree on the sign. They span 0.03 eV, or 5% of their mean size.", "parts_in_r²SCAN_eV": {"initial_state": -0.49, "screening": -0.09}, "alignment_and_images_included_in_r²SCAN_eV": -0.19, "reference_sites_in_r²SCAN": [{"neighbours": "7 O at 2.05 to 2.27 Å", "Bader_charge_e": 2.66}]}, {"line": "O 1s", "atom": "O10", "which": "of the O at and around the defect, the one with the largest negative initial-state shift, which is on or near a site of its own, 2.4 Å from the nearest part of the defect", "neighbours_in_r²SCAN": "3 Zr at 2.08 to 2.28 Å and 4 O at 2.40 to 2.62 Å", "Bader_charge_in_r²SCAN_e": -1.29, "against": "the line of O on the same kind of site in the perfect crystal", "shift_eV": {"r²SCAN": -0.92, "HSE06": -0.93, "PBEsol": -0.86}, "shift_from_the_mean_line_of_all_its_sites_eV": {"r²SCAN": -1.15, "HSE06": -1.18, "PBEsol": -1.08}, "agreement_between_methods": "The three methods agree on the sign. They span 0.07 eV, or 8% of their mean size.", "parts_in_r²SCAN_eV": {"initial_state": -0.77, "screening": -0.15}, "alignment_and_images_included_in_r²SCAN_eV": -0.19, "reference_sites_in_r²SCAN": [{"share": 0.5, "neighbours": "4 Zr at 2.15 to 2.27 Å", "Bader_charge_e": -1.36, "shift_from_the_mean_eV": 0.22}, {"is_this_atom's": true, "share": 0.5, "neighbours": "3 Zr at 2.05 to 2.16 Å", "Bader_charge_e": -1.3, "shift_from_the_mean_eV": -0.22}]}], "structure_in_r²SCAN": {"shape": "One O lies between the sites, with 1 O at 1.44 Å and 4 Zr at 2.09 to 2.74 Å. One O lies between the sites, with 1 O at 1.44 Å and 3 Zr at 2.08 to 2.72 Å. Those two atoms are 1.44 Å apart.", "largest_force_eV_per_Å": 0.03, "triplet_above_the_closed_shell_at_this_structure_and_k_point_eV": 4.06, "nearest_and_most_shifted_atoms": {"columns": "atom, x, y and z (Å from the defect's middle), Bader charge (e), and initial-state shift (eV; O 1s and Zr 3d) from its own site in the perfect crystal, or for one of the defect's own atoms from its reference", "rows": ["O1 0.670 -0.191 0.191 -0.68 +1.19", "O2 -0.670 0.191 -0.191 -0.70 +1.09", "Zr3 -1.583 0.255 1.677 +2.64 -0.49", "Zr4 1.706 0.579 -1.456 +2.65 -0.31", "O5 2.706 -0.825 -0.051 -1.30 -0.56", "Zr6 -1.135 -1.835 -0.918 +2.64 -0.17", "O7 -2.362 1.804 0.250 -1.34 -0.49", "O8 0.262 -0.819 -2.148 -1.27 -0.75", "Zr9 1.197 -2.284 1.230 +2.64 -0.11", "O10 -0.799 -1.712 1.334 -1.29 -0.77", "O11 -2.894 -0.821 -0.003 -1.34 -0.57", "O12 0.683 2.330 -0.781 -1.29 -0.50", "O13 0.047 1.514 2.057 -1.29 -0.41", "O14 1.987 -0.827 2.597 -1.37 -0.26", "O15 0.534 -3.010 -0.632 -1.29 -0.20", "O16 -1.803 1.799 -2.395 -1.36 -0.31", "Zr17 4.081 -1.947 -1.024 +2.65 -0.50"]}, "primitive_cell_Å": ["5.1534 0.0000 -0.0098", "0.0000 5.2249 0.0000", "-0.8617 0.0000 5.2606"], "supercell_matrix": [[-1, -2, -1], [1, -2, 1], [-2, 1, 1]], "nearest_image_Å": 12.5}, "run_times": ["r²SCAN relaxation in VASP, with core levels and a triplet's single point (146 atoms): 1,493 s on 16 vCPUs (AMD EPYC).", "r²SCAN relaxation of the perfect cell in VASP, with core levels and Bader charges (144 atoms): 405 s on 16 vCPUs (AMD EPYC).", "r²SCAN single point in VASP, and its Bader charges in critic2, 2 runs (144 to 146 atoms): 312 to 414 s each on 16 vCPUs (AMD EPYC).", "r²SCAN single points without a core hole and with each, in VASP, from a semilocal warm-up, 3 runs (144 to 146 atoms): 577 to 1,576 s each on 16 vCPUs (AMD EPYC).", "HSE06 single point without a core hole, in VASP, from a semilocal warm-up, 2 runs (144 to 146 atoms): 1,351 to 1,677 s each on 16 vCPUs (AMD EPYC).", "HSE06 single point with a core hole, in VASP, from a semilocal warm-up, 6 runs (144 to 146 atoms): 894 to 1,511 s each on 16 vCPUs (AMD EPYC, Intel Xeon).", "PBEsol single points without a core hole and with each, in VASP, from a semilocal warm-up, 3 runs (144 to 146 atoms): 239 to 801 s each on 16 vCPUs (AMD EPYC).", "PBEsol single point without a core hole, in VASP, from a semilocal warm-up (144 atoms): 140 s on 16 vCPUs (AMD EPYC)."]}